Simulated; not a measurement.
{"formula": "Mn6C2N", "space_group": "P-31m", "property": "relaxed structure and formation energy", "method": {"name": "r²SCAN", "program": "dft", "known_error": "On magnetic metals in our tests, it missed measured formation enthalpies by 0.08 eV per atom and volumes by 2% on average. Its competing phases and elements may have used any of our builds. Put on one zero, their energies agreed within 0.13 meV per atom in nine of ten, but about one magnetic run in fifty ended in another state."}, "notes": ["A learned potential took the relaxation's first steps, and DFT finished it. No distortion of lower symmetry was looked for, except any that an order of spins or orbitals brings, so the crystal may be unstable against one.", "The hull is built from a list of measured and predicted phases of these elements, in the same method. Most of those were relaxed by a learned potential and then loosely by DFT, which in a few left the potential's cell as it was.", "In our tests the cohesive energies of 22 transition metals missed by 0.4 eV per atom on average, and a compound carries its elements' errors in proportion.", "The states at the Fermi level are averaged over about 0.1 eV.", "Our list of phases has no other structure of this formula, so none was compared.", "r²SCAN can give a metal moments that are too large, or that the real one lacks, and can choose the wrong order."], "values": {"formation_energy_eV_per_atom": -0.149, "energy_above_hull_meV_per_atom": 69, "cohesive_energy_eV_per_atom": 4.53, "band_gap_eV": 0.0, "states_at_fermi_level_per_eV_per_atom": 0.53, "unenhanced_sommerfeld_coefficient_mJ_per_K2_per_mol_of_atoms": 1.24, "density_g_per_cm3": 6.64, "volume_Å3_per_atom": 10.22, "magnetic_order": "ferromagnetic", "kind_of_order_is_decided_in_this_method": true, "net_moment_μB_per_formula_unit": 15.51, "dimensions_of_bonding": 3, "is_polar": false, "nearest_neighbours_Å": {"Mn–C": 1.97, "Mn–N": 1.98}, "neighbours": {"Mn": "2 C at 1.97 Å, 1 N at 1.98 Å and 12 Mn at 2.73 to 2.84 Å", "C": "6 Mn at 1.97 Å [CMn₆ octahedron]", "N": "6 Mn at 1.98 Å [NMn₆ octahedron]"}, "lowest_mixture_of_other_formulas": [{"formula": "Mn2C", "space_group": "Pnnm", "share_of_atoms": 0.583, "formation_energy_eV_per_atom": -0.077, "structure_is_by_analogy": true}, {"formula": "Mn3N2", "space_group": "I4/mmm", "share_of_atoms": 0.278, "formation_energy_eV_per_atom": -0.585, "structure_is_from": "the Materials Project"}, {"formula": "Mn4C", "space_group": "Pm-3m", "share_of_atoms": 0.139, "formation_energy_eV_per_atom": -0.076, "structure_is_from": "our own calculations"}], "energy_above_that_mixture_meV_per_atom": 69}, "structure": {"cell": {"a": 4.904, "c": 4.417}, "sites": [["Mn", "6k", 0.3348, 0, 0.2508], ["C", "2c", "1/3", "2/3", 0], ["N", "1b", 0, 0, 0.5]], "relaxed_in": "r²SCAN", "before_relaxation": {"source": "a calculated one, made by putting other elements into a structure from the Materials Project or the Crystallography Open Database and relaxing it with the learned potential PET-OMat", "space_group": "P-31m", "cell": {"a": 4.831, "c": 4.349}, "sites": [["Mn", "6k", 0.3386, 0, 0.2559], ["C", "2c", "1/3", "2/3", 0], ["N", "1b", 0, 0, 0.5]]}}, "notes_on_the_results": {"notes": ["Through its 2 C and 1 N, Mn shares an edge with 1 Mn, and corners with 13 Mn (Mn–N/C–Mn 88 to 180°).", "The formation energy is relative to antiferromagnetic δ-Mn (lower in r²SCAN than its usual form), graphite and N₂ molecules."]}, "run_times": {"relaxation_and_ground_state": ["The learned potential PET-OMat, first guess at the structure, which DFT may not use (9 atoms): 9 s on 4 vCPUs (Intel Xeon).", "r²SCAN single point, 10 runs: from 8 s (9 atoms, 576 k-points, light settings) to 19 s (9 atoms, 576 k-points, spin-polarised, light settings) on 4 vCPUs (AMD EPYC), summing to 2.1 min.", "r²SCAN single point, 16 runs (spin-polarised): from 8 s (18 atoms, 320 k-points, light settings) to 78 s (18 atoms, 550 k-points) on 16 vCPUs (AMD EPYC), summing to 4.8 min.", "r²SCAN relaxation, 6 runs (spin-polarised): from 14 s (9 atoms, 576 k-points, 10 steps) to 44 s (18 atoms, 224 k-points, 8 steps) on 16 vCPUs (AMD EPYC), summing to 2.4 min.", "r²SCAN single point with band energies (9 atoms, 1,100 k-points, bands at 280 k-points, spin-polarised): 16 s on 16 vCPUs (AMD EPYC).", "Together these used 2.1 vCPU-hours."]}}